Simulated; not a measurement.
{"formula": "TiVPt14", "space_group": "P4/mmm", "property": "orbital make-up of the electronic states", "method": {"name": "r²SCAN, with Löwdin's projections of the states", "program": "our DFT code", "known_error": "In our tests on 61 crystals, our DFT code and VASP agreed within 0.05 eV on a centre and 1 point on a share nine times in ten, but another choice of orbitals often changes a share by 10 to 60% of itself, and typically moves a centre by 0.1 eV, or by 0.3 for an early metal's d and 0.7 for a metal's p."}, "notes": ["Our DFT code projects the states on free atoms' orbitals, made orthogonal by Löwdin's method, and our own script averages over energy, so counts and shares are approximate.", "A shell's centre is the mean energy of the middle 80% of its filled states, over all its element's atoms, and its marks are the means around their 10% and 90% points. Its count includes its share of the bonds, so a formally empty shell has one too.", "Energies are from the Fermi level, and states are counted down to −12 eV, or −17 for Ti 3d and V 3d. A shell may have gaps between its marks, so its centre is a mean and needn't be a level. Weight in a distant band can pull a mark far out, and the centre too.", "Densities of states are of both spins, and are converged to about 5%, except beside narrow peaks and in dips. Those at the Fermi level are averaged over about 0.1 eV, so beside a steep edge they take in its tail.", "The rest of the states lies in shells that aren't named, such as most elements' outer s, or in no orbital, as between the atoms. Most metals' empty p shells aren't projected on, so their neighbours' counts and shares take in part of that weight.", "These states are calculated without spin–orbit coupling, which would split Pt 5d.", "The remaining notes are on the crystal's structure and ground state.", "r²SCAN can give a metal moments that are too large, or that the real one lacks, and can choose the wrong order."], "values": {"filled_shells": {"Ti 3d": {"electrons_per_atom": 2.7, "centre_eV": -3.07, "lower_mark_eV": -6.2, "upper_mark_eV": -0.7}, "V 3d": {"electrons_per_atom": 3.7, "centre_eV": -2.45, "lower_mark_eV": -5.8, "upper_mark_eV": -0.3}, "Pt 5d": {"electrons_per_atom": 8.9, "centre_eV": -3.57, "lower_mark_eV": -6.2, "upper_mark_eV": -0.8}}, "states_at_the_fermi_level_per_eV_per_atom": 1.05, "mean_states_per_eV_per_atom_in_ranges_from_the_fermi_level": {"−1.5 to 0 eV": 1.06, "−0.3 to 0 eV": 1.07, "0 to 0.3 eV": 0.9, "0 to 1.5 eV": 0.71}, "shares_at_the_fermi_level_percent": {"Pt 5d": 81, "V 3d": 9, "Ti 3d": 3, "the rest": 7}, "states_at_the_fermi_level_per_eV_per_atom_of_its_element": {"Ti 3d": 0.55, "V 3d": 1.55, "Pt 5d": 0.97}}, "structure": {"cell": {"a": 5.521, "c": 7.913}, "sites": [["Ti", "1a", 0, 0, 0], ["V", "1c", 0.5, 0.5, 0], ["Pt", "1b", 0, 0, 0.5], ["Pt", "1d", 0.5, 0.5, 0.5], ["Pt", "2e", 0, 0.5, 0.5], ["Pt", "2f", 0, 0.5, 0], ["Pt", "8r", 0.2508, 0.2508, 0.2403]], "relaxed_in": "r²SCAN", "starting_structure": "a calculated one from the Alexandria database"}, "ground_state": {"method": "r²SCAN", "program": "our DFT code", "energy_above_hull_meV_per_atom": 28, "magnetic_order": "antiferromagnetic"}, "notes_on_the_results": {"notes": ["Within 1.5 eV of the Fermi level the density of states, per eV and atom and averaged over about 0.1 eV, is highest (1.18) at −0.45 eV. Within 1.5 eV of the Fermi level it is lowest (0.38) at +0.60 eV."]}, "run_times": {"this_property": ["Our DFT code, r²SCAN single point with density of states (32 atoms, 147 k-points, 720-point k-mesh for the density of states, spin-polarised): 4.7 min on 16 vCPUs (Intel Xeon)."]}}